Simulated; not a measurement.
{"formula": "Ag2AuSbSe4", "space_group": "I-4", "property": "Mössbauer parameters", "of": {"nucleus": "197Au"}, "method": {"name": "r²SCAN+rVV10", "program": "dft", "known_error": "Those of linear gold(I) were 11 to 38% too small, and those of square-planar gold(III) up to 1.9 mm/s off, most of all where the measured one is near zero."}, "notes": ["Spin–orbit coupling is left out, which can move the gradients at and beside Au and Sb. In our tests it moved some heavy elements' by next to nothing, and Bi's in Bi₂Se₃ by over half.", "The line was fitted to shifts from −1.47 to +2.45 mm/s, so one outside that range may be further off.", "The remaining notes are on the crystal's structure and ground state.", "r²SCAN+rVV10 puts Cu's and Ag's filled d levels too high, so such a compound's gap is typically 0.6 to 1.1 eV too narrow, and can close."], "values": {"sites": {"Au": {"isomer_shift_mm_per_s": null, "quadrupole_splitting_mm_per_s": -0.38, "Vzz_1e21_V_per_m2": -3.58, "asymmetry": 0, "Vzz_axis": "along c"}}}, "structure": {"cell": {"a": 6.027, "c": 11.864}, "sites": [["Ag", "2a", 0, 0, 0], ["Ag", "2c", 0, 0.5, 0.25], ["Au", "2b", 0, 0, 0.5], ["Sb", "2d", 0, 0.5, 0.75], ["Se", "8g", 0.24, 0.2536, 0.6247]], "relaxed_in": "r²SCAN+rVV10", "starting_structure": "a calculated one from the Alexandria database"}, "ground_state": {"method": "r²SCAN+rVV10", "program": "dft", "energy_above_hull_meV_per_atom": 124, "magnetic_order": "none"}, "notes_on_the_results": {"notes": ["The parameters are for atoms at rest. Velocities are for the γ ray of 77.3 keV. The splitting has the sign of eQVzz, for the ground level's tabulated quadrupole moment Q of +547 mb (Stone, IAEA, INDC(NDS)-0833, 2021).", "At Au the isomer shift comes out as −1.61 mm/s.", "By Löwdin's projections in the DFT code, Au's d orbitals hold 9.75 electrons, and dxy + dx²−y² − (dxz + dyz)/2 − dz² is −0.02, with z along the axis of Vzz. These counts move charge from anions to cations, so they compare only between sites with like neighbours, and to about 0.03 electron. A positive imbalance makes Vzz more positive, but uneven p orbitals, which aren't counted, often outweigh it.", "The isomer shift is against a source in Pt, from the density at the nucleus by a straight line that is fitted to the measured shifts of 12 sites. It misses those by nearly a fifth of their range, so the shift isn't given as a value."]}, "run_times": {"this_property": ["r²SCAN+rVV10 single point with electric field gradients (8 atoms, 2,000 k-points): 2.9 min on 4 vCPUs (Intel Xeon).", "r²SCAN+rVV10 single point with electric field gradients on a coarser k-mesh as a check (8 atoms, 864 k-points): 2.4 min on 4 vCPUs (Intel Xeon).", "r²SCAN+rVV10 single point (8 atoms, 432 k-points): 17 s on 16 vCPUs (AMD EPYC).", "Together these used 26 vCPU-minutes."]}}